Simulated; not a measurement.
{"formula": "BaScS2F", "space_group": "P4/mmm", "property": "orbital make-up of the electronic states", "method": {"name": "r²SCAN, with Löwdin's projections of the states", "program": "our DFT code", "known_error": "In our tests on 61 crystals, our DFT code and VASP agreed within 0.05 eV on a centre and 1 point on a share nine times in ten, but another choice of orbitals often changes a share by 10 to 60% of itself, and typically moves a centre by 0.1 eV, or by 0.3 for an early metal's d and 0.7 for a metal's p."}, "notes": ["Our DFT code projects the states on free atoms' orbitals, made orthogonal by Löwdin's method, and our own script averages over energy, so counts and shares are approximate.", "A shell's centre is the mean energy of the middle 80% of its filled states, over all its element's atoms, and its marks are the means around their 10% and 90% points. Its count includes its share of the bonds, so a formally empty shell has one too.", "What a shell has below the lowest energy that is counted, as in the 2s bands of N, O and F, is left out, so its count can be short.", "Energies are from the valence-band top, and states are counted down to −12 eV, or −17 for Ba 5p. A shell may have gaps between its marks, so its centre is a mean and needn't be a level. Weight in a distant band can pull a mark far out, and the centre too.", "The shares of the highest filled and the lowest empty state are means over any states that are degenerate with them. Those within 0.3 eV can differ, since a flatter band nearby can outweigh that state.", "The rest of the states lies in shells that aren't named, such as most elements' outer s, or in no orbital, as between the atoms. Most metals' empty p shells aren't projected on, so their neighbours' counts and shares take in part of that weight.", "The empty d shell of Ba is projected on for the shares, and not for the counts.", "The d shells of Ba and Sc are wide enough to take in part of the neighbours' states, so their weight in the filled states can be too high.", "These states are calculated without spin–orbit coupling, which would split Ba 5p.", "The remaining notes are on the crystal's structure and ground state.", "The gap in r²SCAN is typically 20 to 30% too narrow, by our tests."], "structure": {"cell": {"a": 5.106, "c": 4.153}, "sites": [["Ba", "1a", 0, 0, 0], ["Sc", "1d", 0.5, 0.5, 0.5], ["S", "2e", 0, 0.5, 0.5], ["F", "1c", 0.5, 0.5, 0]], "relaxed_in": "r²SCAN", "starting_structure": "a calculated one from the Alexandria database"}, "values": {"filled_shells": {"Ba 5p": {"electrons_per_atom": 6.0, "centre_eV": -12.2, "lower_mark_eV": -12.9, "upper_mark_eV": -11.1}, "Sc 3d": {"electrons_per_atom": 1.4, "centre_eV": -3.31, "lower_mark_eV": -8.3, "upper_mark_eV": -1.2}, "S 3p": {"electrons_per_atom": 5.1, "centre_eV": -1.79, "lower_mark_eV": -3.1, "upper_mark_eV": -0.8}, "F 2p": {"electrons_per_atom": 5.6, "centre_eV": -5.61, "lower_mark_eV": -6.6, "upper_mark_eV": -5.0}}, "shares_within_0.3_eV_of_the_valence_band_top_percent": {"S 3p": 93, "Ba 5d": 5, "the rest": 2}, "shares_within_0.3_eV_of_the_conduction_band_bottom_percent": {"Sc 3d": 79, "Ba 5d": 13, "S 3p": 3, "the rest": 4}, "shares_of_the_highest_filled_state_percent": {"S 3p": 99, "the rest": 1}, "shares_of_the_lowest_empty_state_percent": {"Sc 3d": 80, "Ba 5d": 17, "the rest": 4}}, "ground_state": {"method": "r²SCAN", "program": "our DFT code", "energy_above_hull_meV_per_atom": 0, "magnetic_order": "none"}, "notes_on_the_results": {"notes": ["The highest energy at which Ba 5p holds most of the states is −11.84 eV, with no empty range between that and the next filled states."]}, "run_times": {"this_property": ["Our DFT code, r²SCAN single point with density of states, 2 runs (5 atoms, 150 k-points, 1,694-point k-mesh for the density of states): 12 to 13 s each on 4 vCPUs (AMD EPYC).", "Of these, the runs added for the analysis of the shells (methods run: r²SCAN) used 52 vCPU-seconds.", "Of these, the runs added for the analysis of the band edges (methods run: r²SCAN) used 48 vCPU-seconds.", "A calculation may also rest on runs that weren't added for it."]}}